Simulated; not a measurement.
{"material": "amorphous SiO₂/largely crystalline HfO₂ with an oxide layer of 50% Ba and 50% Nb", "family": "dipole layers between amorphous silica and largely crystalline hafnia", "design": {"dopant": "Ba", "codopant": "Nb", "share": 50}, "added_cations_1e14_per_cm2": {"Ba": 3.63, "Nb": 3.63}, "method": "Learned potentials made this structure. NEP89 quenched the two films, and PET-MAD relaxed them, and then, with every mass set to 25 u, melted the middle of the stack at 5000 K, held it at 3200 K for 4.5 ps, cooled it to 1400 K in 9 ps and then to 100 K, and relaxed it. r²SCAN at 500 eV (PAW, Γ point, dipole correction) then relaxed it for up to 12 steps, towards 0.12 eV/Å. Atoms tagged 0 stayed where the potentials put them, and those tagged 2 moved as one body. The undoped stacks' and crystalline oxides' values were calculated beforehand in the DFT code, with the same PAW files. A threshold shift is the vacuum step of a blank, which is the same stack with a layer of HfO₂, less this stack's.", "check_against_measurements": "This method missed its check: for six elements, differences between mean shifts were 0.32 V off, where 0.25 was allowed and predicting no change gives 0.44. That supports a large change's direction, and not its size. The other quantities are unchecked. No measured shift was compared for Ba. No measured shift was compared for Nb.", "limits": "There is no silicon channel, gate metal or fixed charge, and the layer was put at the interface by hand. The potentials have no explicit long-range electrostatics. PET-MAD's energies favour large dipoles more than r²SCAN's do, so it probably exaggerates differences between layers. The slab's free faces can set its gap. The melt's height is fixed by an assumed volume for each oxide, which the added thickness mostly repeats.", "note": "This is one small glass. Its step scatters from glass to glass by 0.6 to 1.2 V, depending on the layer, so only the mean of many is a prediction. A state's shares are as the DFT code divides it among the atoms, and another division would give other shares.", "zero_of_the_shifts": "The blank only adds HfO₂ to HfO₂, which should shift nothing, yet its vacuum step lies 0.26 ± 0.05 V from that of the stack with no layer, for an unknown cause. So the zero of these shifts is unsure by about that much, and those from the blank were mostly more negative than the measured ones.", "threshold_shift_of_all_cells_V": {"mean": -0.804, "standard_error": 0.074, "cells": 128, "mean_from_the_stack_with_no_layer": -0.539}, "r2SCAN": {"vacuum_step_hafnia_less_silica_eV": -0.711, "slab_gap_eV": 3.464, "highest_filled_state_shares": {"O": 0.94, "Si": 0.03, "Hf": 0.01, "Nb": 0.01, "Ba": 0.01}, "lowest_empty_state_shares": {"O": 0.31, "Si": 0.0, "Hf": 0.04, "Nb": 0.65, "Ba": 0.0}, "threshold_shift_V": -0.023, "largest_force_left_eV_per_angstrom": 0.074, "dopants": {"Ba": {"effective_coordination_number": 5.97, "oxygen_bond_angstrom": 2.742, "share_of_its_oxygens_on_Si": 0.48, "share_of_its_oxygens_on_Hf": 0.44}, "Nb": {"effective_coordination_number": 4.76, "oxygen_bond_angstrom": 1.931, "share_of_its_oxygens_on_Si": 0.1, "share_of_its_oxygens_on_Hf": 0.75}}, "Si_O_Si_bridges": 45, "oxygens_on_one_Si": 6, "O_O_bonds": 0}, "structure_from_the_learned_potentials": {"cell_angstrom": [10.5, 10.5, 30.0], "elements": "O O Si O O O O O O O Si O O O Si Si O O Si Si O O Si Si O O Si O Si Si O Si Si Si Si Si O Si Si O Si O Si O O O O O Si O O O O O O Si O O O O O O O Si O O Si O O O O O O Hf Hf Hf O O O Hf O O O O O Hf O O O Hf Hf Hf O O O Hf O O O O O Hf O O O O O O O Hf O O O O Hf O Hf O O Hf Hf O O O Hf O O O O O Hf O Hf Hf Hf Hf O Hf O O O Hf O Hf O O O Nb O O O O O Ba O O Nb Nb Ba O O O Ba Ba Nb O", "tags": "1010001011010010111101101000001110001111111110101111000010000010000101112211222121112211111212222121121221212212111112122111222222211112111222211111111111111111111111", "positions_angstrom": [[8.9, 8.832, 10.378], [10.096, 2.97, 6.4], [10.3, 9.567, 10.981], [10.276, 7.886, 8.524], [8.275, 9.634, 7.88], [0.673, 5.413, 7.642], [8.284, 4.979, 10.629], [6.567, 9.819, 5.735], [1.283, 6.346, 10.101], [4.916, 9.111, 18.592], [7.968, 6.648, 6.749], [6.875, 5.66, 13.23], [10.433, 0.871, 7.945], [6.603, 4.826, 8.741], [6.292, 9.46, 13.472], [10.237, 1.318, 6.39], [2.465, 3.21, 14.082], [0.981, 1.568, 12.949], [5.939, 4.488, 12.813], [2.515, 5.636, 10.902], [8.426, 7.992, 5.894], [3.26, 2.303, 11.621], [2.889, 4.714, 13.638], [3.906, 7.888, 8.299], [3.758, 6.627, 11.339], [9.047, 0.356, 5.766], [1.273, 0.52, 8.776], [5.052, 3.951, 6.92], [8.095, 9.594, 6.267], [8.754, 8.41, 8.832], [6.448, 2.961, 13.252], [5.0, 7.665, 11.029], [3.128, 2.722, 10.044], [2.573, 0.771, 6.236], [4.541, 2.48, 7.371], [5.128, 10.182, 6.4], [0.325, 8.706, 12.184], [10.096, 1.807, 12.22], [7.369, 1.864, 12.472], [6.624, 0.425, 12.734], [6.702, 5.298, 10.275], [5.53, 8.58, 12.27], [2.598, 1.865, 13.081], [2.92, 4.341, 10.019], [1.979, 5.149, 12.356], [2.347, 10.496, 7.672], [5.733, 4.387, 11.181], [4.578, 6.407, 8.15], [8.936, 3.497, 10.317], [10.17, 3.183, 11.326], [6.329, 6.852, 10.536], [7.768, 2.416, 10.914], [7.896, 7.128, 8.318], [5.435, 1.147, 7.082], [3.135, 2.264, 6.574], [9.962, 4.317, 7.363], [5.201, 9.307, 14.725], [4.354, 2.448, 8.977], [2.32, 7.533, 8.061], [6.473, 6.124, 6.392], [8.878, 5.3, 6.639], [1.109, 0.936, 5.555], [4.347, 8.48, 9.77], [0.96, 6.769, 8.536], [9.624, 3.639, 8.809], [4.681, 8.892, 7.286], [5.628, 5.337, 7.543], [1.849, 1.874, 9.481], [3.78, 10.468, 5.476], [9.745, 0.558, 11.278], [3.236, 0.627, 13.773], [0.971, 9.868, 9.861], [5.788, 5.725, 22.513], [7.043, 2.223, 24.094], [9.11, 9.075, 15.737], [6.103, 2.203, 20.382], [8.511, 5.727, 22.7], [5.789, 2.223, 22.512], [5.751, 0.474, 24.469], [3.438, 7.496, 19.166], [5.749, 7.48, 24.469], [1.914, 0.55, 20.622], [7.498, 5.729, 18.965], [7.552, 9.274, 18.902], [0.496, 3.975, 24.461], [9.628, 7.475, 22.987], [2.216, 2.237, 18.737], [9.916, 7.435, 20.851], [10.001, 5.769, 18.82], [3.341, 0.567, 19.136], [8.661, 3.991, 19.126], [7.045, 9.222, 24.094], [7.52, 2.172, 18.786], [3.264, 2.226, 22.709], [5.792, 9.22, 22.511], [9.626, 3.975, 22.986], [0.497, 0.474, 24.462], [7.174, 7.514, 20.656], [8.513, 9.224, 22.701], [4.66, 3.911, 20.87], [9.171, 5.045, 14.708], [4.375, 7.478, 22.999], [6.185, 0.386, 16.706], [8.193, 7.473, 24.517], [2.938, 3.975, 24.521], [4.648, 7.613, 20.823], [5.75, 3.977, 24.47], [1.951, 4.01, 20.529], [8.19, 3.975, 24.513], [1.788, 9.224, 24.094], [10.01, 2.217, 18.813], [0.496, 7.475, 24.462], [4.767, 2.278, 18.838], [9.871, 0.496, 20.755], [6.11, 5.722, 20.43], [2.226, 5.757, 18.673], [0.792, 2.255, 20.36], [0.539, 5.719, 22.505], [2.367, 9.266, 18.969], [1.789, 5.723, 24.093], [7.045, 5.725, 24.094], [1.937, 7.418, 20.577], [4.645, 0.416, 20.748], [7.179, 3.92, 20.613], [9.626, 0.476, 22.988], [3.261, 9.228, 22.708], [2.937, 0.476, 24.524], [3.262, 5.727, 22.707], [0.536, 2.223, 22.507], [8.192, 0.474, 24.516], [4.377, 0.476, 23.0], [7.212, 0.481, 20.584], [8.649, 7.478, 19.16], [0.846, 9.232, 20.397], [6.097, 9.235, 20.384], [4.378, 3.978, 22.997], [3.411, 7.428, 16.973], [3.502, 3.951, 19.182], [8.87, 0.247, 17.165], [0.538, 9.22, 22.506], [8.509, 2.224, 22.7], [1.79, 2.225, 24.093], [2.936, 7.475, 24.522], [0.784, 5.734, 20.368], [2.67, 5.89, 14.727], [0.86, 5.032, 16.501], [3.452, 0.244, 16.945], [8.664, 0.429, 19.033], [4.469, 4.611, 13.456], [0.143, 10.12, 15.276], [8.614, 4.214, 17.082], [4.69, 5.724, 19.033], [3.701, 4.258, 16.983], [0.56, 1.866, 16.306], [8.826, 1.888, 13.25], [9.924, 3.99, 20.816], [2.638, 5.708, 16.656], [9.583, 5.772, 16.251], [2.029, 8.892, 14.086], [8.596, 7.418, 17.052], [10.205, 7.439, 15.184], [10.02, 9.204, 18.932], [6.421, 2.945, 16.359], [9.11, 6.689, 12.746], [4.906, 9.703, 16.631], [7.721, 8.988, 14.151]]}, "structure_after_r2SCAN": {"cell_angstrom": [10.5, 10.5, 30.0], "elements": "O O Si O O O O O O O Si O O O Si Si O O Si Si O O Si Si O O Si O Si Si O Si Si Si Si Si O Si Si O Si O Si O O O O O Si O O O O O O Si O O O O O O O Si O O Si O O O O O O Hf Hf Hf O O O Hf O O O O O Hf O O O Hf Hf Hf O O O Hf O O O O O Hf O O O O O O O Hf O O O O Hf O Hf O O Hf Hf O O O Hf O O O O O Hf O Hf Hf Hf Hf O Hf O O O Hf O Hf O O O Nb O O O O O Ba O O Nb Nb Ba O O O Ba Ba Nb O", "tags": "1010001011010010111101101000001110001111111110101111000010000010000101112211222121112211111212222121121221212212111112122111222222211112111222211111111111111111111111", "positions_angstrom": [[8.891, 8.855, 10.366], [10.096, 2.97, 6.4], [10.295, 9.61, 10.947], [10.276, 7.886, 8.524], [8.275, 9.634, 7.88], [0.673, 5.413, 7.642], [8.286, 5.036, 10.628], [6.567, 9.819, 5.735], [1.284, 6.363, 10.087], [4.62, 9.421, 18.18], [7.968, 6.648, 6.749], [6.637, 5.862, 13.187], [10.433, 0.871, 7.945], [6.603, 4.826, 8.741], [6.248, 9.612, 13.346], [10.237, 1.318, 6.39], [2.313, 3.244, 14.019], [1.027, 1.482, 12.812], [5.874, 4.573, 12.775], [2.536, 5.627, 10.817], [8.426, 7.992, 5.894], [3.268, 2.381, 11.59], [2.823, 4.711, 13.539], [3.906, 7.888, 8.299], [3.774, 6.609, 11.296], [9.047, 0.356, 5.766], [1.273, 0.52, 8.776], [5.052, 3.951, 6.92], [8.095, 9.594, 6.267], [8.754, 8.41, 8.832], [6.555, 3.126, 13.229], [4.992, 7.686, 11.001], [3.119, 2.748, 10.01], [2.573, 0.771, 6.236], [4.541, 2.48, 7.371], [5.128, 10.182, 6.4], [0.289, 8.778, 12.176], [10.127, 1.813, 12.142], [7.388, 1.975, 12.432], [6.561, 0.583, 12.623], [6.699, 5.326, 10.264], [5.526, 8.682, 12.165], [2.605, 1.907, 13.036], [2.932, 4.365, 9.881], [1.983, 5.034, 12.2], [2.347, 10.496, 7.672], [5.701, 4.424, 11.15], [4.578, 6.407, 8.15], [8.953, 3.555, 10.316], [10.194, 3.219, 11.306], [6.331, 6.887, 10.501], [7.775, 2.495, 10.875], [7.896, 7.128, 8.318], [5.435, 1.147, 7.082], [3.135, 2.264, 6.574], [9.962, 4.317, 7.363], [5.191, 9.449, 14.595], [4.354, 2.448, 8.977], [2.32, 7.533, 8.061], [6.473, 6.124, 6.392], [8.878, 5.3, 6.639], [1.109, 0.936, 5.555], [4.319, 8.498, 9.756], [0.96, 6.769, 8.536], [9.624, 3.639, 8.809], [4.681, 8.892, 7.286], [5.628, 5.337, 7.543], [1.843, 1.875, 9.477], [3.78, 10.468, 5.476], [9.726, 0.608, 11.161], [3.346, 0.745, 13.758], [0.981, 9.855, 9.842], [5.426, 6.058, 22.145], [6.68, 2.556, 23.726], [8.994, 9.347, 15.604], [5.733, 2.526, 20.038], [8.149, 6.06, 22.331], [5.426, 2.556, 22.144], [5.388, 0.807, 24.101], [3.07, 7.823, 18.792], [5.387, 7.812, 24.1], [1.528, 0.888, 20.264], [7.148, 6.049, 18.636], [7.214, 9.61, 18.555], [0.134, 4.308, 24.092], [9.265, 7.808, 22.619], [1.834, 2.602, 18.406], [9.561, 7.756, 20.48], [9.662, 6.078, 18.426], [2.961, 0.932, 18.786], [8.283, 4.302, 18.799], [6.683, 9.554, 23.726], [7.155, 2.489, 18.453], [2.901, 2.559, 22.34], [5.429, 9.553, 22.143], [9.263, 4.308, 22.618], [0.134, 0.807, 24.093], [6.816, 7.852, 20.303], [8.15, 9.557, 22.332], [4.307, 4.262, 20.52], [9.036, 5.307, 14.465], [4.013, 7.811, 22.63], [5.843, 0.94, 16.418], [7.83, 7.806, 24.149], [2.575, 4.308, 24.152], [4.288, 7.954, 20.444], [5.387, 4.31, 24.101], [1.588, 4.335, 20.238], [7.828, 4.308, 24.145], [1.426, 9.557, 23.726], [9.629, 2.544, 18.479], [0.133, 7.808, 24.093], [4.394, 2.618, 18.513], [9.493, 0.784, 20.358], [5.744, 6.062, 20.069], [1.874, 6.047, 18.382], [0.433, 2.598, 20.008], [0.177, 6.052, 22.136], [2.045, 9.604, 18.642], [1.427, 6.056, 23.725], [6.682, 6.058, 23.726], [1.58, 7.744, 20.21], [4.286, 0.74, 20.381], [6.809, 4.242, 20.265], [9.264, 0.809, 22.62], [2.898, 9.56, 22.34], [2.574, 0.808, 24.155], [2.899, 6.06, 22.339], [0.173, 2.556, 22.138], [7.83, 0.806, 24.148], [4.015, 0.809, 22.632], [6.85, 0.809, 20.237], [8.286, 7.807, 18.814], [0.49, 9.545, 20.01], [5.738, 9.56, 20.022], [4.015, 4.31, 22.629], [2.907, 7.717, 16.636], [3.126, 4.281, 18.874], [8.537, 0.57, 16.831], [0.176, 9.553, 22.138], [8.147, 2.557, 22.332], [1.428, 2.557, 23.724], [2.573, 7.808, 24.154], [0.428, 6.06, 20.012], [2.552, 6.007, 14.458], [0.566, 5.163, 16.241], [3.108, 0.609, 16.661], [8.287, 0.79, 18.692], [4.413, 4.485, 13.474], [0.022, 10.382, 15.143], [8.237, 4.503, 16.768], [4.345, 6.06, 18.66], [3.378, 4.528, 16.716], [0.138, 2.265, 15.977], [8.864, 1.911, 13.186], [9.559, 4.33, 20.454], [2.272, 5.949, 16.369], [9.305, 6.03, 16.051], [1.899, 9.07, 14.14], [8.228, 7.665, 16.734], [10.134, 7.676, 15.152], [9.71, 9.468, 18.496], [5.878, 3.483, 16.102], [8.885, 6.977, 12.627], [4.653, 10.183, 16.327], [7.704, 9.167, 13.96]]}, "run_times": ["melt and quench of 2 cells with the learned potential PET-MAD, 64 runs (166 atoms): 2,887 to 5,037 s each on 4 vCPUs (AMD EPYC, Intel Xeon).", "r²SCAN relaxation, 128 runs (166 atoms): 111 to 1,310 s each on 16 vCPUs (AMD EPYC, Intel Xeon).", "HSE06 single point, 4 runs (166 atoms): 377 to 458 s each on 16 vCPUs (AMD EPYC)."]}